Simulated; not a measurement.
{"property": "capture of carriers at a defect's level", "host": "Hf₀.₅Zr₀.₅O₂ in hafnia's polar orthorhombic form, with Hf and Zr in alternate (001) planes", "formula": "HfZrO4", "space_group": "Pc", "defect": "Al on a site of Hf next to Al on a site of Zr", "symbol": "Al_Hf–Al_Zr", "level": "(-1/-2)", "series": ["Capture at the levels of Al_Hf–Al_Zr in Hf₀.₅Zr₀.₅O₂ in hafnia's polar orthorhombic form, with Hf and Zr in alternate (001) planes", "Capture at the (-1/-2) level of Al_Hf in Hf₀.₅Zr₀.₅O₂ in hafnia's polar orthorhombic form, with Hf and Zr in alternate (001) planes, alone and with a neighbouring defect", "Capture at the (-1/-2) level of Al_Zr in Hf₀.₅Zr₀.₅O₂ in hafnia's polar orthorhombic form, with Hf and Zr in alternate (001) planes, alone and with a neighbouring defect"], "method": "Every value is calculated by DFT, and not measured, in our plane-wave PAW DFT code. Each is under its method's name: the screened hybrid HSE06; DD-r²SCAN, which is r²SCAN with a share of 1/ε∞ = 0.205 of unscreened exact exchange; the middle-range hybrid HISS; or plain r²SCAN, whose gap is too narrow. The cell has 144 sites, on r²SCAN's lattice, with one mean-value k-point and smooth cutoffs centred on 510 eV (HSE06 and HISS) and 540 eV (DD-r²SCAN and r²SCAN). Each charge's start came from a search of many sites, shapes and spins in r²SCAN and HSE06, on an earlier build. HSE06 relaxed those starts. To find two states that a downhill path joins, one charge's structure is then given the other charge and relaxed. Each method relaxed both states at those spins, and followed each along the line through the minima, with closed shells kept unpolarised. Lower electronic states were searched for at both minima's structures, and not at the other points. The points take a looser SCF tolerance than the default, which moved a test's energy by under 0.2 meV. Where the carrier leaves its orbital on the defect, the difference of the two curves is extended as a straight line. Levels have Kumagai and Oba's correction (Phys. Rev. B 89, 195205), and count from that method's own band edges. The ions beyond the cell are added, as a second vibration that a point charge displaces, to the relaxation energies, Huang–Rhys factors, light, barriers and cross-sections. Cross-sections follow Alkauskas, Yan and Van de Walle (Phys. Rev. B 90, 075202), on each method's anharmonic curves. All take HSE06's electron–phonon coupling with the bands within 26 meV of the edge, uncorrected for the cell's charge, and a point charge's Sommerfeld factor at HSE06's harmonic mean mass. That analysis is by our own code. There is no spin–orbit coupling, dispersion term, vibrational entropy or narrowing of the gap by vibrations.", "lab_check": {"result": "This kind missed most of the marks that were set before it was compared with measurements. Only its levels passed. The figures are HSE06's, mostly for Si, Ge and GaN, and no gate oxide or silicon nitride was checked.", "levels": "Passed in HSE06 and DD-r²SCAN, and missed in the other two. 55 of 57 were found, and missed by 0.13 eV on average (10% of the gap), and by up to 0.67. DD-r²SCAN's missed by 0.13, HISS's by 0.18 and r²SCAN's by 0.28. Differences within a host missed by 0.14 eV, which is 90% of their mean size, though those over 0.2 eV had the right sign in 93% of pairs. The only three in oxides (Ga₂O₃ and ZnO) were all about 0.4 eV too shallow (34 to 71% of their depth). HSE06's gaps of GaN and AlN are 8% too narrow, and the other hybrids' 5 to 16% too wide. Oxides' gaps may be further off.", "relaxation_energies": "Missed. 20 were too large by 0.17 eV on average (53% of the measured mean), as an offset and not a factor, and the other hybrids' were larger still. In GaN about 0.07 eV of that comes from how the measured ones are defined. Changes within a host were good to 28%, and those over 0.1 eV had the right sign in 96% of pairs. Ten phonon energies were 37% too low, largely as they leave out the ions beyond the cell.", "light": "Missed. All 16 energies were too low, by 0.45 eV on average (17%; DD-r²SCAN's missed by 12% and HISS's by 11%) and by up to 1.3 in ZnO, though changes over 0.2 eV within a host all had the right sign. Ten widths in GaN were within 11% on average, but their order was unreliable.", "cross_sections": "Missed badly. 30 of 44 got a value. The 16 that release under three times their relaxation energy were off by a median factor of 10, and by up to 10⁵. The other 14 were off by a median factor of about 6,000, and by up to 10¹⁰ or more, nearly all too low, as were all 7 at attractive centres.", "barriers": "Missed. The cross-sections' own had a value for only 11, which missed by 0.02 eV on average, or as much as their size. Of the 16 classical barriers on the curves, 8 were under 0.1 eV, and the rest were 0.12 to 2.3 eV. So a high barrier or a small cross-section here doesn't show that the real capture is slow."}, "known_error": "A random sample, of 69 levels of 25 defects, was repeated in HSE06 in a cell about twice as large, at one k-point. In gaps over 2 eV the levels moved by 0.3% of the gap on average, the relaxation energies by 1.5% of their mean and the barriers by 5% of theirs. In narrower gaps those were 1.3%, 7% and 27%, the last mostly in a few cases. Cross-sections typically moved under twofold, but at worst by over 10⁵ (in Ge). By the later, fuller set of those repeats, about one in nine distances between the minima, and one in seven Huang–Rhys factors, moved by 10% or more. Searching 26 crossings in all coordinates changed their barriers by about 20% of their mean, and lowered 5 by over 0.1 eV. In a small cell, VASP's HSE06 repeated 172 sums of the two relaxation energies to 0.3% of their mean in the wider gaps, and to 0.5% in the narrower. In one more it ended in another electronic state, and was 55% higher. A barrier that rests on an extended curve is rough. Searching 61 defects again, with three times the random moves, found a lower state at 7 of their 183 stable charges (4%).", "definitions": "Q is the mass-weighted distance along the straight line from the higher charge's minimum (x = 0) to the lower's (x = 1). A charge's relaxation energy is its energy at the other's structure above its own minimum. Its phonon energy is from the cell's curvature along Q about that minimum, and its Huang–Rhys factor counts the phonons in its relaxation. A barrier on the curves is the least classical energy at which the two states meet, with the carrier at its band's edge. Tunnelling or a crossing off the line can make a real activation energy far lower, and a repulsive centre's field adds to it. Marcus's is (released − λ)²/4λ, for the mean relaxation energy λ, where the two are within twofold. A capture is inverted if it releases more than the final charge's relaxation energy. Light's energies are vertical ones, between the level and that band's edge. They're given where they lie in the gap and both charges keep the carrier on the defect, and don't show that it glows. A width is at half height, for a Gaussian. It takes one vibration along the line for all those in the cell, and so is narrower than they would give wherever soft and stiff ones both take part. A cross-section is for direct capture by many phonons alone, into one final structure, and is the coefficient over √(3kT/m), with the density-of-states mass. It leaves out capture through excited or hydrogen-like states, other vibrations, Auger capture and light, so a real one can be far larger. The carrier is taken to be in its band, though many oxides trap holes by themselves. A host's atom between the sites, with an empty site beside it, has sometimes just swung aside by about 1 Å, with its bonds whole. A small v is a vacancy.", "notes_with_values_in_HSE06_unless_they_name_another_method": ["In this host HSE06 traps a hole with no defect, about 0.35 eV from its band's edge. So a defect binds one only by as much as its level is deeper than that.", "Some of these results are doubtful; see the notes after them."], "band_gap_eV": {"HSE06": 5.62, "DD-r²SCAN": 6.33, "HISS": 6.49, "r²SCAN": 4.47}, "level_above_valence_band_eV": {"HSE06": 1.11, "DD-r²SCAN": 1.54, "HISS": 1.68, "r²SCAN": 0.44}, "distance_between_the_minima_u½Å": {"HSE06": 3.46, "DD-r²SCAN": 3.56, "HISS": 3.63, "r²SCAN": 2.92}, "longest_move_of_an_atom_Å": {"HSE06": 0.2, "DD-r²SCAN": 0.22, "HISS": 0.23, "r²SCAN": 0.18}, "part_of_each_relaxation_energy_from_ions_beyond_the_cell_eV": 0.29, "states": [{"charge": -1, "net_spin_μB": 1, "structure_in_HSE06": "One Al lies 0.39 Å from a 7-fold site of Hf, with 6 O at 1.85 to 1.99 Å. One Al lies on a 7-fold site of Zr, with 6 O at 1.90 to 2.16 Å. Those two atoms are 4.26 Å apart.", "relaxation_is_a_rough_one_from_an_extended_curve_in": "HSE06, DD-r²SCAN and r²SCAN", "relaxation_energy_eV": {"HSE06": 1.3, "DD-r²SCAN": 1.44, "HISS": 1.61, "r²SCAN": 0.95}, "phonon_energy_meV": {"HSE06": 28, "DD-r²SCAN": 28, "HISS": 29, "r²SCAN": 27}, "Huang_Rhys_factor": {"HSE06": 40.0, "DD-r²SCAN": 45.0, "HISS": 48.0, "r²SCAN": 28.0}}, {"charge": -2, "net_spin_μB": 0, "structure_in_HSE06": "One Al lies on a 7-fold site of Hf, with 6 O at 1.88 to 2.15 Å. One Al lies on a 7-fold site of Zr, with 6 O at 1.90 to 2.12 Å. Those two atoms are 4.25 Å apart.", "relaxation_energy_eV": {"HSE06": 1.55, "DD-r²SCAN": 1.6, "HISS": 1.68, "r²SCAN": 1.35}, "phonon_energy_meV": {"HSE06": 32, "DD-r²SCAN": 32, "HISS": 32, "r²SCAN": 35}, "Huang_Rhys_factor": {"HSE06": 43.0, "DD-r²SCAN": 45.0, "HISS": 47.0, "r²SCAN": 34.0}}], "electron_capture": {"reaction": "Al_Hf–Al_Zr(-1) + e⁻ → Al_Hf–Al_Zr(-2)", "centre": "repulsive", "energy_released_eV": {"HSE06": 4.51, "DD-r²SCAN": 4.79, "HISS": 4.81, "r²SCAN": 4.02}, "Marcus's_barrier_eV": {"HSE06": 1.67, "DD-r²SCAN": 1.75, "HISS": 1.52, "r²SCAN": 1.8}, "emitted_light_eV": {"HSE06": 2.96, "DD-r²SCAN": 3.19, "HISS": 3.13, "r²SCAN": 2.68}, "its_width_at_0_K_eV": {"HSE06": 0.57, "DD-r²SCAN": 0.57, "HISS": 0.58, "r²SCAN": 0.58}, "absorbed_light_that_frees_the_carrier_eV": {"HISS": 6.42}, "direct_multiphonon_cross_section_at_300_K_cm²": {"HSE06": "under 1e-24", "DD-r²SCAN": "under 1e-24", "HISS": "under 1e-24", "r²SCAN": "under 1e-24"}, "in_HSE06": {"coupling_eV_per_u½Å": 0.0099, "coupling_taken_at": "Al_Hf–Al_Zr(-1)", "Sommerfeld_factor_at_300_K": 0.015}}, "hole_capture": {"reaction": "Al_Hf–Al_Zr(-2) + h⁺ → Al_Hf–Al_Zr(-1)", "centre": "attractive", "energy_released_eV": {"HSE06": 1.11, "DD-r²SCAN": 1.54, "HISS": 1.68, "r²SCAN": 0.44}, "barrier_rests_on_an_extended_curve_in": "HSE06, DD-r²SCAN, HISS and r²SCAN", "barrier_on_the_curves_eV": {"HSE06": 0.01, "DD-r²SCAN": 0.0, "HISS": 0.0, "r²SCAN": 0.08}, "Marcus's_barrier_eV": {"HSE06": 0.02, "DD-r²SCAN": 0.0, "HISS": 0.0, "r²SCAN": 0.11}, "emitted_light_eV": {"HISS": 0.08}, "absorbed_light_that_frees_the_carrier_eV": {"HSE06": 2.66, "DD-r²SCAN": 3.14, "HISS": 3.36, "r²SCAN": 1.79}, "doubts_on_the_cross_section": "A value over 1.7e-14 cm² passes what s-wave scattering allows at 300 K, so it only shows that the capture is very fast.", "direct_multiphonon_cross_section_at_300_K_cm²": {"HSE06": 5.4e-13, "DD-r²SCAN": 7.3e-13, "HISS": 7.6e-13, "r²SCAN": 3.5e-14}, "its_range_among_the_hybrids_in_decades": 0.1, "in_HSE06": {"coupling_eV_per_u½Å": 0.033, "coupling_taken_at": "Al_Hf–Al_Zr(-1)", "Sommerfeld_factor_at_300_K": 18.0, "coefficient_at_300_K_cm³_per_s": 4e-06, "cross_section_cm²": {"150 K": 1.2e-12, "450 K": 3.3e-13}, "its_activation_energy_near_300_K_eV": -0.03}}, "agreement_between_methods": {"the_level_lies": {"in the gap's lower half": "HSE06, DD-r²SCAN, HISS and r²SCAN"}, "the_lower_barrier_on_the_curves_is": {"the hole's": "HSE06, DD-r²SCAN, HISS and r²SCAN"}, "the_electron's_capture_is": {"inverted": "HSE06, DD-r²SCAN, HISS and r²SCAN"}, "the_hole's_capture_is": {"not inverted": "HSE06 and r²SCAN", "inverted": "DD-r²SCAN and HISS"}, "range_of_λ_among_the_hybrids_as_percent_of_its_mean": 15}, "atoms_in_HSE06": {"orbital_that_takes_the_carrier": "By Löwdin's projections at x = 0.5 and one k-point, which can make like atoms differ, it has 66% on O9 (mostly p), 11% on O5 (mostly p) and 6% on O13 (mostly p), and 2% on the half of the atoms that is furthest from the defect.", "bonds_and_near_distances_that_change_most_Å_from_-1_to_-2": ["O9–Hf1 2.428 → 2.140", "Zr1–O9 2.395 → 2.157", "O6–Al1 1.957 → 2.152", "O16–Hf1 2.400 → 2.572", "Zr1–O17 2.236 → 2.402", "Hf1–O15 2.053 → 2.161"], "columns": "atom | place at x = 0, in Å from the defect's middle | move to x = 1, in Å | moments at x = 0 and 1, in μB | Bader charges likewise", "nearest_atoms": ["Al1 | 1.72 -0.11 -1.25 | -0.10 0.16 -0.08 | 0.01 0.00 | 2.59 2.59", "Al2 | -1.72 0.11 1.25 | -0.02 -0.01 0.01 | 0.00 0.00 | 2.59 2.58", "O1 | 0.39 -1.17 -0.54 | -0.01 0.05 -0.03 | 0.00 0.00 | -1.43 -1.43", "O2 | -0.73 1.53 0.45 | 0.01 -0.03 0.01 | 0.00 0.00 | -1.47 -1.47", "O3 | -2.13 0.99 2.88 | 0.00 0.00 0.01 | 0.00 0.00 | -1.48 -1.48", "O4 | 1.96 0.94 0.34 | 0.01 0.02 -0.03 | 0.01 0.00 | -1.44 -1.45", "O5 | 3.07 1.00 -2.12 | 0.06 0.01 -0.03 | 0.10 0.00 | -1.41 -1.45", "O6 | 2.83 -1.31 -0.17 | -0.01 -0.01 0.00 | 0.00 0.00 | -1.44 -1.41", "O7 | 2.38 -1.32 -2.65 | -0.04 0.05 -0.02 | 0.00 0.00 | -1.47 -1.47", "O8 | -0.30 -0.94 2.15 | 0.00 0.00 -0.01 | 0.00 0.00 | -1.48 -1.48", "O9 | 0.64 1.31 -2.12 | -0.08 0.14 -0.01 | 0.78 0.00 | -0.93 -1.48", "O11 | -3.28 1.03 0.39 | -0.02 -0.02 0.02 | 0.00 0.00 | -1.44 -1.44", "O12 | -2.86 -1.34 2.37 | 0.00 0.02 0.00 | 0.00 0.00 | -1.42 -1.43", "Hf1 | -1.25 2.58 -1.28 | 0.11 -0.11 -0.03 | 0.00 0.00 | 2.76 2.77", "O13 | -2.03 1.00 -2.22 | -0.12 0.01 -0.01 | 0.05 0.00 | -1.36 -1.38", "O14 | 0.48 -3.49 -2.28 | -0.01 0.00 0.00 | 0.00 0.00 | -1.37 -1.37", "O15 | -2.58 3.67 -0.17 | 0.02 -0.02 -0.03 | 0.00 0.00 | -1.38 -1.40", "Zr1 | 1.11 2.67 -4.04 | -0.03 -0.08 0.14 | 0.00 0.00 | 2.73 2.73", "O16 | -2.85 3.67 -2.71 | -0.03 0.03 -0.05 | 0.00 0.00 | -1.38 -1.38", "O17 | 2.68 3.69 -5.25 | 0.03 0.02 0.00 | 0.00 0.00 | -1.39 -1.39"]}, "curves_in_HSE06": {"columns": "x | Q in u½Å | the cell's energy in eV above its own minimum, of Al_Hf–Al_Zr(-1) | of Al_Hf–Al_Zr(-2). Brackets mark a point that the curve leaves out, as one charge's electrons are changing their state there or before it, and a dash one that wasn't obtained.", "points": ["-1.47 | -5.10 | 2.623 | 7.006", "-1.10 | -3.81 | 1.415 | 5.102", "-0.73 | -2.54 | 0.609 | 3.533", "-0.36 | -1.25 | 0.145 | 2.247", "0.00 | 0.00 | 0.000 | 1.261", "0.25 | 0.87 | 0.068 | 0.734", "0.50 | 1.73 | 0.266 | 0.339", "0.75 | 2.60 | 0.575 | 0.088", "1.00 | 3.46 | (0.899) | 0.000", "1.32 | 4.56 | (1.070) | 0.161", "1.61 | 5.56 | – | 0.625", "1.89 | 6.53 | – | 1.428", "2.16 | 7.48 | – | 2.633"]}, "host_crystal": {"primitive_cell_Å": ["0.0000 5.0511 0.0000", "-0.0077 0.0000 5.0781", "5.2654 0.0000 -0.0080"], "supercell_matrix": [[-2, 1, -1], [1, -2, -1], [-1, -2, 1]], "nearest_image_Å": 12.5, "means_over_directions_in_r²SCAN": {"optical_permittivity": 4.88, "static_permittivity": 23.6, "mean_longitudinal_optical_phonon_meV": 83}, "masses_of_one_band_and_valley_in_HSE06": {"electron": {"density_of_states": 1.8, "harmonic_mean": 1.8}, "hole": {"density_of_states": 2.5, "harmonic_mean": 1.7}}}, "notes_on_the_results": {"notes_with_values_in_HSE06_unless_they_name_another_method": ["Al_Hf–Al_Zr(-1) is never the lowest charge (a negative U), by at least 0.40 eV: 0 and -2 are equal at 1.51 eV from the valence band's edge."]}, "run_times": ["HSE06 relaxation and search for lower electronic states in our DFT code, 3 runs (144 atoms): 29 to 36 s each on one H100.", "HSE06 in our DFT code: both charges' relaxations, the points of both curves, and the searches for lower electronic states (144 atoms): 230 s on one H100.", "HSE06 relaxation of the perfect supercell, and band edges in the primitive cell, in our DFT code (144 atoms): 24 s on one H200.", "HSE06 electron–phonon couplings with the band edges in our DFT code (144 atoms): 159 s on one H100.", "DD-r²SCAN in our DFT code: both charges' relaxations, the points of both curves, and the searches for lower electronic states (144 atoms): 289 s on one H100.", "DD-r²SCAN relaxation of the perfect supercell, and band edges in the primitive cell, in our DFT code (144 atoms): 24 s on one H200.", "HISS in our DFT code: both charges' relaxations, the points of both curves, and the searches for lower electronic states (144 atoms): 282 s on one H100.", "HISS relaxation of the perfect supercell, and band edges in the primitive cell, in our DFT code (144 atoms): 34 s on one H200.", "r²SCAN in our DFT code: both charges' relaxations, the points of both curves, and the searches for lower electronic states (144 atoms): 942 s on 32 vCPUs (Intel Xeon 6975P-C).", "r²SCAN relaxation of the perfect supercell, and band edges in the primitive cell, in our DFT code (144 atoms): 17 s on 32 vCPUs (AMD EPYC)."]}